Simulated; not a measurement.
{"formula": "Rb2SrCd2O4", "space_group": "C2/m", "property": "orbital make-up of the electronic states", "method": {"name": "r²SCAN, with Löwdin's projections of the states", "program": "our DFT code", "known_error": "In our tests on 61 crystals, our DFT code and VASP agreed within 0.05 eV on a centre and 1 point on a share nine times in ten, but another choice of orbitals often changes a share by 10 to 60% of itself, and typically moves a centre by 0.1 eV, or by 0.3 for an early metal's d and 0.7 for a metal's p."}, "notes": ["Our DFT code projects the states on free atoms' orbitals, made orthogonal by Löwdin's method, and our own script averages over energy, so counts and shares are approximate.", "A shell's centre is the mean energy of the middle 80% of its filled states, over all its element's atoms, and its marks are the means around their 10% and 90% points. Its count includes its share of the bonds, so a formally empty shell has one too.", "What a shell has below the lowest energy that is counted, as in the 2s bands of N, O and F, is left out, so its count can be short.", "In our tests against measurement (in arXiv:1505.05245 and arXiv:2007.11150), r²SCAN put the d states of Zn and Cd 1.6 to 3.2 eV too high.", "Energies are from the valence-band top, and states are counted down to −12 eV, or −17 for Rb 4p and Cd 4d. A shell may have gaps between its marks, so its centre is a mean and needn't be a level. Weight in a distant band can pull a mark far out, and the centre too.", "The shares of the highest filled and the lowest empty state are means over any states that are degenerate with them. Those within 0.3 eV can differ, since a flatter band nearby can outweigh that state.", "The empty d shell of Sr is projected on for the shares, and not for the counts.", "The d shell of Sr is wide enough to take in part of the neighbours' states, so its weight in the filled states can be too high.", "These states are calculated without spin–orbit coupling, which would split Rb 4p.", "The remaining notes are on the crystal's structure and ground state.", "The gap of an oxide of Zn, Cd, In or tetravalent Sn in r²SCAN is often half the real one."], "caution": "Some of these results are doubtful; see the notes after them.", "structure": {"cell": {"a": 13.118, "b": 3.797, "c": 9.3, "beta": 129.26}, "sites": [["Rb", "4i", 0.1758, 0, 0.7821], ["Sr", "2a", 0, 0, 0], ["Cd", "4i", 0.3697, 0, 0.6289], ["O", "4i", 0.2184, 0, 0.3334], ["O", "4i", 0.4387, 0, 0.118]], "relaxed_in": "r²SCAN", "starting_structure": "a calculated one from the Alexandria database"}, "values": {"filled_shells": {"Rb 4p": {"electrons_per_atom": 6.0, "centre_eV": -9.98, "lower_mark_eV": -10.3, "upper_mark_eV": -9.7}, "Cd 4d": {"electrons_per_atom": 9.9, "centre_eV": -6.86, "lower_mark_eV": -7.2, "upper_mark_eV": -6.1}, "O 2p": {"electrons_per_atom": 5.3, "centre_eV": -1.12, "lower_mark_eV": -3.4, "upper_mark_eV": -0.2}}, "shares_within_0.3_eV_of_the_valence_band_top_percent": {"O 2p": 90, "Cd 4d": 5, "Sr 4d": 1, "the rest": 5}, "shares_within_0.3_eV_of_the_conduction_band_bottom_percent": {"O 2p": 21, "Cd 4d": 3, "Sr 4d": 1, "the rest": 75}, "shares_of_the_highest_filled_state_percent": {"O 2p": 90, "Cd 4d": 5, "the rest": 4}, "shares_of_the_lowest_empty_state_percent": {"O 2p": 18, "Cd 4d": 3, "Sr 4d": 1, "the rest": 77}}, "ground_state": {"method": "r²SCAN", "program": "our DFT code", "energy_above_hull_meV_per_atom": 0, "magnetic_order": "none"}, "notes_on_the_results": {"notes": ["The highest energy at which Rb 4p holds most of the states is −9.59 eV, and the next band begins 2.30 eV above that.", "The rest of the states lies in shells that aren't named, such as most elements' outer s, or in no orbital, as between the atoms. At the conduction-band bottom it is so large that the named shells are a poor description. Most metals' empty p shells aren't projected on, so their neighbours' counts and shares take in part of that weight."]}, "run_times": {"this_property": ["Our DFT code, r²SCAN single point with density of states, 2 runs (9 atoms, 7×7×7 k-mesh, 16×16×16 k-mesh for the density of states): 86 to 87 s each on 16 vCPUs (Intel Xeon).", "Of these, the runs added for the analysis of the shells (methods run: r²SCAN) used 23 vCPU-minutes.", "Of these, the runs added for the analysis of the band edges (methods run: r²SCAN) used 23 vCPU-minutes.", "A calculation may also rest on runs that weren't added for it."]}}